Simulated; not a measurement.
{"formula": "TlCuMnCl6", "space_group": "C2", "property": "effective masses", "method": {"name": "r²SCAN+U+rVV10 without spin–orbit coupling or phonons, as the bare bands' conductivity masses, averaged over each edge's carriers at 300 K", "program": "The DFT code and BoltzTraP2 26.3.1"}, "notes": ["A carrier's mass is the harmonic mean over directions.", "The distance to the next band is the least at one k-point, among the states within 0.1 eV of the edge.", "A density-of-states mass is that of one band with both spins which would hold as many carriers.", "The moments are held in their order, which a real crystal may have lost at 300 K. Another order, even of nearly the same energy, can halve or double a heavy mass.", "These masses can depend strongly on the U, and with the same U two codes differed by a quarter in one of our tests. Real carriers in such a crystal may hop as small polarons, which are left out.", "Coordinates of k are in the reciprocal axes of the conventional cell.", "The remaining notes are on the crystal's structure and ground state.", "r²SCAN binds monovalent Cu in halides too weakly against divalent Cu and the metal, by 0.3 to 0.5 eV for each Cu atom in our tests against measurement. So it makes the real CuCl, CuBr and CuI unstable, and halides with less Cu too stable.", "r²SCAN+U+rVV10 can choose the wrong magnetic order, or give one to a crystal that really has none."], "caution": "Some of these results are doubtful; see the notes after them.", "values": {"electron_mass_mₑ": 3.1, "electron_masses_by_direction_mₑ": {"at 15° from the normal to the ab plane": 2.0, "along b": 2.6, "at 15° from a": 12}, "electron_density_of_states_mass_mₑ": 3.1, "effective_density_of_conduction_states_at_300_K_per_cm3": 1.4e+20, "conduction_bottom_at": "near k = (0, 0.48, 0)", "distance_to_the_next_conduction_band_of_its_spin_eV": 4.4, "distance_to_the_conduction_bottom_of_the_other_spin_eV": 0.41, "hole_mass_mₑ": 1.2, "hole_masses_by_direction_mₑ": {"at 17° from [10−1]": 0.6, "along b": 1.3, "at 18° from [101]": 6.2}, "hole_density_of_states_mass_mₑ": 1.6, "effective_density_of_valence_states_at_300_K_per_cm3": 5e+19, "valence_top_at": "near k = (0.67, 0, −0.15)", "distance_to_the_next_valence_band_of_its_spin_eV": 0.37, "distance_to_the_valence_top_of_the_other_spin_eV": 0.22}, "structure": {"cell": {"a": 6.702, "b": 10.333, "c": 6.837, "beta": 95.01}, "sites": [["Tl", "2a", 0, 0, 0], ["Cu", "2b", 0, 0.6828, 0.5], ["Mn", "2b", 0, 0.3435, 0.5], ["Cl", "4c", 0.1162, 0.5148, 0.7046], ["Cl", "4c", 0.159, 0.198, 0.7118], ["Cl", "4c", 0.1759, 0.8292, 0.6906]], "relaxed_in": "r²SCAN+U+rVV10 (U = 1.7 eV on Mn)", "starting_structure": "a calculated one from the Alexandria database"}, "ground_state": {"method": "r²SCAN+U+rVV10", "program": "dft", "energy_above_hull_meV_per_atom": 80, "magnetic_order": "ferromagnetic"}, "notes_on_the_results": {"notes": ["The gap of these bands, 0.37 eV, is well under HSE06's, 1.24, but HSE06 can overstate the gaps of such compounds, so either may be the nearer.", "The real crystal may be a metal, without these band edges.", "The remaining notes are on the crystal's structure and ground state.", "The crystal has moments on Cu, which has no U, and in our tests on such compounds the gap in r²SCAN+U+rVV10 was typically a third of HSE06's."], "on_the_method": {"known_error": "We have no test on magnets or on bands as narrow as its electrons', whose masses depend strongly on the functional and the U, and whose real carriers often hop as small polarons."}}, "run_times": {"this_property": ["r²SCAN+U+rVV10 single point with band energies, 7 runs (9 atoms, 192 k-points, spin-polarised): from 14 s (bands at 1 k-point) to 1.9 min (bands at 281 k-points) on 16 vCPUs, summing to 5.8 min.", "BoltzTraP2, band interpolation and Boltzmann transport (9 atoms, 6 bands, 580 irreducible k-points): 36 s on 4 vCPUs (AMD EPYC).", "Together these used 96 vCPU-minutes."]}}